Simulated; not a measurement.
{"material": "amorphous La₂O₃", "defect": "interstitial B", "method": "These results are calculated by density functional theory, in the hybrid HSE06 unless a key names another functional. The film is modelled by 6 periodic cells, with no surface, which were chosen from 9 for a low energy and a wide gap. First the learned potential PET-MAD-S 1.6 quenched them from the melt at about 400 K/ps, with springs to keep hot anions from pairing. r²SCAN then aged each by keeping whichever of over 100 local disturbances lowered it, and r²SCAN+rVV10 relaxed it to zero stress. Plain r²SCAN then relaxed its atoms once more. Each site is a random hollow of a cell. The film only relaxes about the defect, and isn't melted or annealed with it, so an impurity that was there during growth may be bonded otherwise. The search can move the defect by a bond or more, and to another place at each charge. Our plane-wave PAW DFT code relaxed each charge at fixed volume and spin, first in r²SCAN (500 eV) from distorted starts and from the neighbouring charges' structures, and then in HSE06 (450 eV) from the best of those, at Γ. Spin–orbit coupling and zero-point motion are left out. Charged cells have Kumagai and Oba's correction, and vertical levels that of Gake et al., both in our own code, with the film's dielectric constants from perturbation theory in r²SCAN, at Γ in one to three of its cells.", "known_error": "In our tests, mostly on vacancies, H and main-group guests in oxides and nitrides, a site's thermodynamic level in HSE06 moved by 0.05 eV in VASP at the same structures (root mean square), by 0.2 in a cell four times as large, and by 0.2 with 60% more starts, which moved a mean of six sites by 0.1. Most hardly moved, and a few by 1 eV or more. Those starts moved HSE06's vertical levels by 0.4 eV, and formation energies in both HSE06 and r²SCAN by 0.2, apart from two sites in Si₃N₄. Where we compared them, HSE06's gaps of such cells lay from about 1.5 eV under measured ones (SiO₂ and AlN) to about 1 over (Nb₂O₅), so whether a level near an edge is in a real film's gap isn't settled.", "check_against_measurements": "In HSE06, eleven vertical levels in amorphous oxides were 0.9 eV from measured absorption, photoemission and detrapping energies (root mean square), which misses our bar of 0.6, though an absorption also has the attraction that these leave out. The error in a change was 1.2 eV, against 2.1 for predicting none. HSE06's thermodynamic levels in two silicate glasses failed against redox potentials in melts: under 80% of pairs were in order, and changes were worse than predicting none. A melt compensates each charge and these cells don't, and the errors follow the defect's charge, by about 1 eV for each unit.", "definitions": "A level is the Fermi level at which two relaxed charges are equal in energy, whatever barrier lies between them. A vertical level keeps the atoms of its first charge, and has no attraction between electron and hole. Each method's edges are its own highest filled and lowest empty levels of the same cell with nothing added. They can be tail states, and they and the film's own traps can lie on the miscoordinated atoms that a fast quench leaves. U is the level at which a charge gains an electron less that at which it loses one. It is given only at sites where every carrier is on or beside the defect, and the spin on the B changes in both steps with no bond between anions made or broken, so its mean needn't be the difference of the mean levels. A carrier counts as spread if under about half of it lies in a sphere of 15 atoms' volume. So small a cell can't hold a shallow, hydrogen-like state. A state with no unpaired electron is spin-restricted. Each method has its own state of each charge, which is the lowest that it found, except that one with a spread carrier has to be 0.7 eV lower to count, and one with a carrier trapped elsewhere 0.5 eV. Charges that weren't tried can be lower, as the film itself can trap further carriers. A bond is any contact within 0.45 Å of the covalent radii's sum that no third atom bridges at over 80°. Formation energies have the Fermi level at the method's own valence edge, and exchange atoms with α-rhombohedral B. They leave out what the glass itself gained, where undoing the defect shows a gain. If the B held all the change, its formal valence would be the charge. An atom's spin or share is that in its Voronoi cell.", "charges_tried": ["+3", "+2", "+1"], "site": "6 of 6", "place_angstrom": [5.03, 11.53, 4.41], "the_host_cells_atoms_by_number_of_bonds_in_r2scan": {"La": {"5": 3, "6": 23, "7": 14, "8": 2}, "O": {"3": 3, "4": 44, "5": 16}}, "structure_before_relaxing_made_from_the_r2scan_host": {"lattice_angstrom": [[11.763, 0.133, 0.508], [0.148, 12.619, -0.641], [0.507, -0.644, 12.442]], "positions_angstrom": {"La1": [4.9, 6.65, 0.11], "La2": [3.25, 6.05, 3.95], "La3": [11.26, 0.66, 9.32], "La4": [10.27, 8.8, 2.62], "La5": [2.39, 3.33, 6.77], "La6": [8.41, 4.09, 10.87], "La7": [2.24, -0.14, 11.68], "La8": [8.56, 5.63, 2.0], "La9": [11.44, 1.19, 5.77], "La10": [11.15, 10.33, 11.17], "La11": [7.39, 9.09, 0.15], "La12": [10.57, 4.49, 8.13], "La13": [5.77, 4.69, 7.75], "La14": [5.37, 11.52, 13.13], "La15": [9.02, 0.75, 11.76], "La16": [5.88, 3.0, 1.33], "La17": [10.83, 2.67, 1.48], "La18": [8.22, 11.24, 5.18], "La19": [4.63, 0.29, 8.05], "La20": [3.09, 0.0, 4.68], "La21": [10.42, 10.08, 7.62], "La22": [5.29, 2.91, 4.64], "La23": [7.67, 7.21, 9.2], "La24": [2.41, 2.78, 2.23], "La25": [2.46, 9.59, 0.31], "La26": [1.73, 9.49, 4.25], "La27": [8.2, 12.56, 1.99], "La28": [4.46, 2.84, 10.71], "La29": [0.79, 7.15, 7.1], "La30": [11.17, 6.83, 11.3], "La31": [8.42, 7.64, 5.76], "La32": [1.03, 3.37, 10.28], "La33": [7.15, 10.84, 9.11], "La34": [8.69, 2.94, 4.54], "La35": [11.38, 5.59, 4.7], "La36": [5.13, 8.79, 6.54], "La37": [3.19, 6.36, 9.71], "La38": [1.31, 6.09, 0.81], "La39": [11.7, 11.97, 2.15], "La40": [7.97, 1.79, 7.76], "La41": [2.54, 10.24, 7.99], "La42": [5.28, 9.07, 2.79], "O43": [1.47, 4.91, 2.9], "O44": [10.33, 1.34, 3.71], "O45": [7.55, 0.8, 4.77], "O46": [3.27, 7.17, 1.8], "O47": [4.41, 1.22, 3.04], "O48": [1.11, 7.24, 4.57], "O49": [9.79, 9.48, 5.41], "O50": [9.73, 9.42, 0.28], "O51": [0.74, 4.85, 6.16], "O52": [6.69, 0.79, 0.65], "O53": [1.86, 7.25, 11.5], "O54": [3.02, 7.94, 7.86], "O55": [6.02, 2.31, 9.01], "O56": [9.95, 2.95, 6.5], "O57": [3.56, 10.74, 2.41], "O58": [0.97, 1.09, 1.41], "O59": [6.95, 3.37, 6.25], "O60": [11.13, 8.57, 9.47], "O61": [6.77, 7.31, 1.73], "O62": [8.06, 9.31, 7.71], "O63": [3.36, 11.28, 6.01], "O64": [6.32, 3.8, 12.03], "O65": [1.75, 2.03, 4.67], "O66": [10.68, 6.77, 1.2], "O67": [4.11, 1.57, 6.24], "O68": [8.5, 3.43, 0.53], "O69": [10.13, 4.22, 3.13], "O70": [8.18, 4.81, 8.68], "O71": [12.67, 11.51, 9.62], "O72": [6.72, 9.39, 4.86], "O73": [3.74, 2.07, 0.28], "O74": [3.93, 10.87, 11.56], "O75": [0.88, 9.51, 6.49], "O76": [3.46, 4.86, 11.63], "O77": [0.66, 9.4, 2.09], "O78": [10.22, 12.44, 6.68], "O79": [3.91, 8.33, 4.59], "O80": [7.13, 3.88, 3.13], "O81": [4.99, 10.53, 8.24], "O82": [4.28, 4.15, 2.76], "O83": [9.38, 6.87, 3.82], "O84": [7.45, 9.13, 10.51], "O85": [1.0, 11.84, 3.81], "O86": [10.2, 6.61, 6.96], "O87": [9.74, 0.25, 0.97], "O88": [6.65, 10.83, 1.75], "O89": [8.63, 6.46, 11.32], "O90": [9.62, 11.54, 9.63], "O91": [4.85, 8.98, 0.29], "O92": [0.86, 3.81, 0.19], "O93": [3.5, 4.12, 8.79], "O94": [6.42, 6.92, 7.04], "O95": [0.72, 11.12, -0.45], "O96": [9.54, 11.03, 2.99], "O97": [9.22, 2.01, 9.71], "O98": [11.63, 1.48, 11.48], "O99": [3.16, 1.04, 9.76], "O100": [0.98, 5.73, 9.03], "O101": [10.74, 4.51, 10.67], "O102": [6.94, -0.33, 7.74], "O103": [5.66, 6.17, 9.94], "O104": [4.16, 4.63, 5.79], "O105": [12.28, 2.61, 8.56], "B106": [5.03, 11.53, 4.41]}}, "gap_in_hse06_ev": 4.62, "gap_in_r2scan_ev": 3.64, "levels": [{"charges": "+3/+2", "above_valence_edge_in_hse06_ev": 3.65, "below_conduction_edge_in_hse06_ev": 0.97, "above_valence_edge_in_r2scan_ev": 2.9, "notes_on_hse06": ["Here a carrier lies mainly on the film's atoms beyond the defect's first neighbours at charge +2, in a trap that the film has anyway or that the defect made."]}, {"charges": "+2/+1", "above_valence_edge_in_hse06_ev": 3.94, "below_conduction_edge_in_hse06_ev": 0.68, "above_valence_edge_in_r2scan_ev": 3.11, "notes_on_hse06": ["Here a carrier lies mainly on the film's atoms beyond the defect's first neighbours at charge +2 and +1, in a trap that the film has anyway or that the defect made."]}], "states_in_hse06": [{"charge": "+3", "unpaired_electrons": 0, "lowest_of_the_charges_tried_at_fermi_levels": "below 3.65 eV", "formation_energy_in_r2scan_ev": -8.54, "correction_included_in_hse06_ev": 0.55, "bonds_of_the_added_B": "O at 1.38, O at 1.39, O at 1.39 Å", "unpaired_electrons_tried_in_either_method": [0], "starts": {"HSE06": 1, "r²SCAN": 16}, "largest_force_ev_per_angstrom": 0.019, "relaxed_positions_of_atoms_that_moved_over_0.15_angstrom": {"La2": [3.34, 5.79, 4.15], "La3": [11.38, 0.8, 9.21], "La4": [10.39, 8.7, 2.76], "La6": [8.27, 4.09, 10.78], "La7": [2.38, 0.19, 11.79], "La9": [11.4, 1.18, 5.55], "La10": [10.91, 10.33, 11.09], "La11": [7.46, 9.14, 0.31], "La13": [5.94, 4.68, 7.71], "La14": [5.51, 11.39, 13.15], "La18": [8.01, 11.18, 4.99], "La19": [4.26, -0.05, 8.06], "La20": [3.0, -0.03, 4.55], "La21": [10.41, 10.28, 7.47], "La22": [5.42, 2.62, 4.72], "La23": [7.53, 7.32, 9.35], "La25": [2.67, 9.56, 0.4], "La26": [1.75, 9.36, 3.83], "La28": [4.57, 2.96, 10.67], "La29": [0.84, 7.31, 7.19], "La30": [10.96, 6.79, 11.32], "La36": [4.87, 8.72, 6.58], "La37": [3.27, 6.21, 9.55], "La38": [1.27, 6.06, 1.0], "La39": [11.63, 11.93, 1.9], "La40": [7.91, 1.6, 7.83], "La41": [2.81, 9.8, 9.52], "O44": [10.22, 1.34, 3.55], "O46": [3.19, 7.35, 1.67], "O47": [4.41, 1.06, 3.01], "O48": [0.38, 7.54, 3.51], "O49": [9.62, 9.56, 5.4], "O51": [1.57, 5.42, 5.82], "O53": [2.61, 7.97, 10.88], "O55": [6.5, 2.8, 9.33], "O56": [10.47, 3.44, 6.11], "O57": [3.59, 10.63, 2.51], "O59": [7.12, 3.25, 6.36], "O60": [11.33, 8.86, 9.3], "O62": [8.2, 9.31, 7.83], "O63": [3.02, 10.98, 5.91], "O64": [6.29, 3.93, 12.18], "O67": [4.04, 1.36, 6.26], "O70": [8.34, 5.17, 8.66], "O71": [13.31, 11.54, 8.27], "O72": [6.59, 9.36, 4.95], "O73": [3.7, 2.22, 0.3], "O75": [1.0, 9.7, 6.17], "O76": [3.26, 4.94, 11.56], "O77": [0.69, 9.63, 1.69], "O78": [10.21, 12.65, 6.62], "O79": [3.76, 8.13, 4.58], "O81": [4.89, 10.37, 8.38], "O82": [4.32, 3.97, 2.95], "O83": [9.2, 6.85, 3.86], "O84": [7.65, 9.31, 10.68], "O85": [0.95, 11.82, 3.61], "O86": [10.48, 6.58, 6.83], "O88": [6.71, 10.86, 1.97], "O90": [9.68, 11.66, 9.45], "O91": [5.01, 9.15, 0.38], "O93": [3.65, 4.0, 8.69], "O95": [0.73, 11.38, -1.25], "O97": [9.36, 2.1, 9.58], "O98": [11.83, 1.41, 11.37], "O99": [3.4, 1.06, 9.84], "O102": [6.68, -0.34, 7.81], "O104": [4.41, 4.42, 5.82], "O105": [12.33, 2.78, 8.59], "B106": [1.85, 10.71, 6.61]}}, {"charge": "+2", "unpaired_electrons": 1, "carriers": "some trapped elsewhere in the film", "lowest_of_the_charges_tried_at_fermi_levels": "above 3.65 eV and below 3.94 eV", "formation_energy_in_r2scan_ev": -5.65, "correction_included_in_hse06_ev": 0.41, "bonds_of_the_added_B": "O at 1.38, O at 1.38, O at 1.39 Å", "atoms_with_most_spin": [{"atom": "La33", "spin": 0.27, "from_the_added_atom_angstrom": 5.7, "bonds": "O at 2.28, O at 2.30, O at 2.40, O at 2.48, O at 2.87 Å"}, {"atom": "La15", "spin": 0.2, "from_the_added_atom_angstrom": 6.6, "bonds": "O at 2.32, O at 2.33, O at 2.38, O at 2.46, O at 2.54 Å"}], "unpaired_electrons_tried_in_either_method": [1], "starts": {"HSE06": 3, "r²SCAN": 36}, "largest_force_ev_per_angstrom": 0.017, "relaxed_positions_of_atoms_that_moved_over_0.15_angstrom": {"La2": [3.35, 5.77, 4.17], "La3": [11.38, 0.82, 9.24], "La4": [10.41, 8.7, 2.76], "La7": [2.41, 0.2, 11.77], "La9": [11.39, 1.19, 5.51], "La10": [10.84, 10.33, 11.05], "La11": [7.5, 9.17, 0.33], "La13": [6.0, 4.7, 7.69], "La14": [5.53, 11.35, 13.19], "La15": [8.82, 0.75, 11.64], "La18": [7.87, 11.16, 4.89], "La19": [4.22, -0.07, 8.07], "La20": [3.0, -0.03, 4.54], "La21": [10.4, 10.34, 7.41], "La22": [5.44, 2.59, 4.73], "La23": [7.58, 7.36, 9.37], "La25": [2.7, 9.54, 0.38], "La26": [1.77, 9.38, 3.81], "La28": [4.63, 2.94, 10.65], "La29": [0.83, 7.33, 7.15], "La30": [11.0, 6.78, 11.34], "La36": [4.84, 8.72, 6.58], "La37": [3.29, 6.21, 9.53], "La38": [1.31, 6.07, 0.98], "La39": [11.66, 11.92, 1.84], "La40": [7.86, 1.51, 7.93], "La41": [2.69, 9.78, 9.51], "La42": [5.3, 8.92, 2.88], "O44": [10.2, 1.34, 3.5], "O46": [3.25, 7.37, 1.65], "O47": [4.36, 1.06, 3.01], "O48": [0.39, 7.57, 3.55], "O49": [9.55, 9.61, 5.34], "O51": [1.59, 5.4, 5.81], "O52": [6.68, 0.79, 0.82], "O53": [2.54, 7.94, 10.89], "O55": [6.54, 2.96, 9.29], "O56": [10.52, 3.5, 6.06], "O57": [3.6, 10.62, 2.5], "O59": [7.15, 3.2, 6.39], "O60": [11.44, 8.95, 9.24], "O62": [8.31, 9.25, 7.84], "O63": [3.07, 10.95, 5.85], "O64": [6.32, 3.94, 12.18], "O66": [10.79, 6.84, 1.11], "O67": [4.04, 1.35, 6.28], "O68": [8.48, 3.39, 0.38], "O70": [8.39, 5.26, 8.68], "O71": [13.42, 11.61, 8.22], "O72": [6.55, 9.28, 4.94], "O73": [3.69, 2.26, 0.3], "O75": [1.01, 9.77, 6.15], "O76": [3.29, 4.93, 11.54], "O77": [0.72, 9.62, 1.67], "O78": [10.26, 12.73, 6.61], "O79": [3.74, 8.11, 4.58], "O81": [4.82, 10.36, 8.4], "O82": [4.32, 3.95, 2.96], "O83": [9.21, 6.84, 3.86], "O84": [7.83, 9.43, 10.72], "O85": [0.95, 11.84, 3.57], "O86": [10.5, 6.58, 6.81], "O87": [9.65, 0.29, 0.76], "O88": [6.73, 10.83, 2.1], "O90": [9.78, 11.71, 9.38], "O91": [5.07, 9.2, 0.36], "O93": [3.67, 4.02, 8.68], "O94": [6.37, 7.04, 7.15], "O95": [0.69, 11.4, -1.3], "O96": [9.66, 11.01, 2.81], "O97": [9.37, 2.13, 9.58], "O98": [11.97, 1.45, 11.36], "O99": [3.38, 1.11, 9.81], "O100": [0.88, 5.83, 8.94], "O102": [6.69, -0.51, 7.6], "O104": [4.44, 4.41, 5.82], "O105": [12.34, 2.81, 8.58], "B106": [1.9, 10.74, 6.57]}}, {"charge": "+1", "unpaired_electrons": 2, "carriers": "some trapped elsewhere in the film", "lowest_of_the_charges_tried_at_fermi_levels": "above 3.94 eV", "formation_energy_in_r2scan_ev": -2.53, "correction_included_in_hse06_ev": 0.24, "bonds_of_the_added_B": "O at 1.38, O at 1.38, O at 1.39 Å", "atoms_with_most_spin": [{"atom": "La33", "spin": 0.28, "from_the_added_atom_angstrom": 5.7, "bonds": "O at 2.30, O at 2.33, O at 2.43, O at 2.45, O at 2.82 Å"}, {"atom": "La30", "spin": 0.27, "from_the_added_atom_angstrom": 6.6, "bonds": "O at 2.33, O at 2.36, O at 2.47, O at 2.65, O at 2.69 Å"}, {"atom": "La32", "spin": 0.2, "from_the_added_atom_angstrom": 6.2, "bonds": "O at 2.32, O at 2.38, O at 2.42, O at 2.48, O at 2.87, O at 3.06, O at 3.12 Å"}, {"atom": "La15", "spin": 0.2, "from_the_added_atom_angstrom": 6.6, "bonds": "O at 2.31, O at 2.33, O at 2.38, O at 2.47, O at 2.54 Å"}], "other_minima": [{"uncorrected_energy_over_this_in_hse06_ev": 0.04, "unpaired_electrons": 0}, {"uncorrected_energy_over_this_in_hse06_ev": 0.71, "unpaired_electrons": 0, "carriers": "on or beside the defect"}], "unpaired_electrons_tried_in_either_method": [0, 2], "starts": {"HSE06": 3, "r²SCAN": 46}, "largest_force_ev_per_angstrom": 0.031, "relaxed_positions_of_atoms_that_moved_over_0.15_angstrom": {"La2": [3.33, 5.77, 4.12], "La3": [11.37, 0.83, 9.24], "La4": [10.43, 8.7, 2.85], "La7": [2.42, 0.14, 11.77], "La9": [11.4, 1.19, 5.46], "La10": [10.71, 10.29, 11.01], "La11": [7.56, 9.14, 0.39], "La13": [5.96, 4.72, 7.73], "La14": [5.55, 11.31, 13.23], "La15": [8.8, 0.72, 11.64], "La17": [10.74, 2.67, 1.36], "La18": [7.79, 11.13, 4.84], "La19": [4.18, -0.1, 8.1], "La20": [3.01, 0.0, 4.52], "La21": [10.42, 10.4, 7.34], "La22": [5.43, 2.61, 4.75], "La23": [7.57, 7.34, 9.44], "La25": [2.73, 9.51, 0.34], "La26": [1.8, 9.41, 3.79], "La27": [8.32, 12.67, 1.99], "La28": [4.63, 2.92, 10.68], "La29": [0.85, 7.33, 6.98], "La30": [11.14, 6.72, 11.4], "La31": [8.41, 7.66, 5.94], "La36": [4.81, 8.68, 6.62], "La37": [3.15, 6.16, 9.6], "La39": [11.66, 11.87, 1.77], "La40": [7.83, 1.51, 7.92], "La41": [2.37, 9.68, 9.42], "La42": [5.3, 8.89, 2.9], "O44": [10.18, 1.33, 3.47], "O46": [3.29, 7.38, 1.65], "O47": [4.41, 1.05, 3.02], "O48": [0.36, 7.65, 3.75], "O49": [9.5, 9.63, 5.33], "O50": [9.87, 9.35, 0.2], "O51": [1.59, 5.38, 5.73], "O52": [6.69, 0.77, 0.84], "O53": [2.33, 7.89, 10.92], "O55": [6.52, 2.95, 9.28], "O56": [10.54, 3.53, 6.02], "O57": [3.62, 10.63, 2.49], "O59": [7.14, 3.23, 6.41], "O60": [11.77, 9.17, 9.22], "O62": [8.4, 9.21, 7.9], "O63": [3.11, 10.96, 5.8], "O64": [6.35, 3.91, 12.18], "O67": [4.03, 1.35, 6.29], "O68": [8.49, 3.34, 0.38], "O70": [8.37, 5.28, 8.71], "O71": [13.47, 11.72, 8.12], "O72": [6.51, 9.25, 4.99], "O73": [3.7, 2.24, 0.3], "O75": [1.02, 9.85, 6.1], "O77": [0.75, 9.57, 1.66], "O78": [10.3, 12.73, 6.58], "O79": [3.72, 8.09, 4.61], "O81": [4.77, 10.35, 8.4], "O82": [4.31, 3.94, 2.96], "O83": [9.2, 6.81, 3.91], "O84": [7.97, 9.48, 10.77], "O85": [0.96, 11.85, 3.53], "O86": [10.49, 6.59, 6.8], "O87": [9.63, 0.25, 0.75], "O88": [6.76, 10.82, 2.24], "O89": [8.5, 6.48, 11.49], "O90": [9.72, 11.7, 9.32], "O91": [5.13, 9.23, 0.35], "O93": [3.59, 4.01, 8.73], "O94": [6.39, 7.04, 7.18], "O95": [0.6, 11.41, -1.33], "O96": [9.68, 11.0, 2.78], "O97": [9.33, 2.1, 9.57], "O98": [11.91, 1.45, 11.38], "O99": [3.35, 1.1, 9.83], "O100": [0.76, 5.81, 8.72], "O102": [6.7, -0.56, 7.61], "O103": [5.59, 6.28, 10.03], "O104": [4.43, 4.43, 5.84], "O105": [12.32, 2.8, 8.54], "B106": [1.92, 10.81, 6.51]}}]}